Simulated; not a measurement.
{"formula": "Ca2PtGa3", "space_group": "P6_3/mmc", "property": "electric field gradients and quadrupole couplings", "method": {"name": "r²SCAN", "program": "dft", "known_error": "These runs use's own PAW data, which differ from the ground state's."}, "notes": ["The gradients are for atoms at rest. Vzz is the tensor's principal value of largest size. A coupling is the size of eQVzz/h, for the isotope's tabulated quadrupole moment Q (Stone, IAEA, INDC(NDS)-0833, 2021).", "Spin–orbit coupling is left out, which can move the gradients at and beside Pt. In our tests it moved some heavy elements' by next to nothing, and Bi's in Bi₂Se₃ by over half.", "We haven't compared a gradient at Pt with measurement, so the known error doesn't cover it."], "caution": "Some of these results are doubtful; see the notes after them.", "values": {"sites": {"Ca": {"Vzz_1e21_V_per_m2": 1.55, "asymmetry": 0.0, "isotope": "43Ca", "quadrupole_coupling_size_MHz": 1.53, "highest_NQR_line_MHz": 0.329}, "Pt": {"Vzz_1e21_V_per_m2": -0.65, "asymmetry": 0.0, "Vzz_axis": "along c"}, "Ga": {"Vzz_1e21_V_per_m2": -5.82, "asymmetry": 0.36, "isotope": "69Ga", "quadrupole_coupling_size_MHz": 24.1, "highest_NQR_line_MHz": 12.3}}}, "structure": {"cell": {"a": 5.533, "c": 8.656}, "sites": [["Ca", "4f", "1/3", "2/3", 0.056], ["Pt", "2a", 0, 0, 0], ["Ga", "6h", 0.8347, 0.6694, 0.25]], "relaxed_in": "r²SCAN", "starting_structure": "a calculated one from the Alexandria database"}, "ground_state": {"method": "r²SCAN", "program": "dft", "energy_above_hull_meV_per_atom": 16, "magnetic_order": "none"}, "notes_on_the_results": {"notes": ["At Pt, a coarser mesh of k-points changes the gradient by 9%.", "By Löwdin's projections in the DFT code, Pt's d orbitals hold 8.95 electrons, and dxy + dx²−y² − (dxz + dyz)/2 − dz² is +0.13, with z along the axis of Vzz. These counts move charge from anions to cations, so they compare only between sites with like neighbours, and to about 0.03 electron. A positive imbalance makes Vzz more positive, but uneven p orbitals, which aren't counted, often outweigh it.", "The gradient at Pt is what is left of large parts that cancel.", "At Ca and Ga, a coarser mesh of k-points may change the gradient by up to a quarter, or by 0.04 × 10²¹ V/m² where it is small.", "The remaining notes are on the crystal's structure and ground state.", "Another structure of this formula, one from Alexandria in space group Cm, lies 13 meV per atom below the crystal."]}, "run_times": {"this_property": ["r²SCAN single point with electric field gradients (12 atoms, 1,152 k-points): 29 s on 4 vCPUs (Intel Xeon).", "r²SCAN single point with electric field gradients on a coarser k-mesh as a check (12 atoms, 486 k-points): 21 s on 4 vCPUs (Intel Xeon).", "r²SCAN single point (12 atoms, 486 k-points): 15 s on 4 vCPUs (AMD EPYC).", "Together these used 4.3 vCPU-minutes."]}}